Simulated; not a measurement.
{"subject": "Diffusion of one Ni adatom at a B step (with a triangular microfacet) of Ir(111)", "series": ["Adatoms at a B step (with a triangular microfacet) of Ir(111), in which the adatom changes", "Ni adatoms at a B step (with a triangular microfacet) of metals' close-packed faces, in which the substrate's metal changes"], "substrate": "The cell has Ir₉₆ and one adatom, in 10.84 × 12.72 Å at 90°, and is 24.9 Å high. It was cut from the fcc crystal (a = 3.834 Å in r²SCAN+rVV10), with close-packed rows along x, and its lowest 48 atoms are held. The slab is the vicinal (3 3 2) face, whose straight steps have no kinks and lie only five or six rows apart. The clean slab was relaxed in each semilocal method, also from one random shake, which found nothing lower by over 0.02 eV. No other reconstruction was tried, whatever the real face does.", "method": {"r²SCAN+rVV10": "Plane-wave PAW in the DFT code, with a cutoff of 570 eV (the middle of a smooth one), 3 × 3 k-points centred on Γ, Gaussian smearing of 0.15 eV extrapolated to zero, and a dipole correction. Spin is collinear, with a free moment. Each site and saddle is converged to 0.03 eV/Å on DFT's own forces, and each saddle's DFT curvature along its path is negative or nearly zero, unless a doubt says otherwise. Forces had an SCF tolerance of 1e-6 eV an atom, which is looser than the default. Each energy had the default, and the program's search for lower electronic states.", "PBEsol": "Converged in the same way at its own lattice constant (-0.1%), with a cutoff of 420 eV. r²SCAN+rVV10's points didn't give its barriers, so it had a search of its own, from those paths.", "RPBE": "Converged in the same way at its own lattice constant (+1.4%), with a cutoff of 420 eV. It had a search of its own, from r²SCAN+rVV10's paths. Its search took in a site that another search had found, and that proved lower in this method.", "search": "The learned potential PET-OMat-S v1.0.0, corrected to this case's 44 r²SCAN+rVV10 points, proposed the structures. From 19 unlike places it found 8 sites and traced 4 paths between sites, and 3 exchanges with one surface atom, of which DFT followed the lowest if it came within about 0.6 eV of the hops. Every energy here is DFT's, but which sites a saddle joins, and the stability of each point in other directions, rest on that corrected potential.", "left_out": "The energies have no zero-point or thermal part, and no spin–orbit coupling. The cell is neutral, and the surface has no defects but those named."}, "known_errors": ["Against 5 measured barriers along steps, r²SCAN+rVV10's median error is 35% (0.27 eV), and against 10 measured Ehrlich–Schwoebel barriers it is 0.15 eV (120% of their mean size), with 0.68 eV the worst. PBEsol's are 39% and 136%, and RPBE's 30% and 98%. Always guessing the median measured value would err by 18% and 0.05 eV (44%), so both miss our marks. It was noticed afterwards that one measured descent probably counts from a trap at the step's brink. Counted so, r²SCAN+rVV10's median error falls to 0.10 eV (85%), which still misses. Real steps have kinks, at which descent can be easier. On flat faces, mostly of metals, r²SCAN+rVV10's barriers have a median error of 26% against 87 measurements, which misses our mark of 20%.", "Against 26 measured adsorption energies of metal atoms, nearly all on metals, r²SCAN+rVV10's median error is 26% (0.53 eV; always guessing the measured median gives 15%), and it binds too strongly in 21. That misses our mark of 10%.", "A harder search from other starts, begun on another potential, was made for 7 random cases of this sort (1 slower one had not ended, and may do worse). It changed none of 27 barriers by over 0.03 eV, and 1 more had a value in only one of the searches. Rearranged structures are only met by chance, and it met one over 0.1 eV below the usual search's lowest in none of those cases.", "In 4 random cases at steps, one more layer with a finer k-mesh and more vacuum changed barriers by a mean of 0.02 eV (4% of their mean size) and at most 0.05 eV, and adsorption energies by a mean of 0.01 eV (1% or less of their mean size) and at most 0.01 eV. It changed one case's Ehrlich–Schwoebel barriers by more, from +0.09 to -0.06 eV by a hop, and from -0.07 to -0.16 by exchange. Wider terraces weren't tried. "], "meanings": "An adsorption energy is from the clean slab and the free atom, and is negative where the atom binds. The terrace's hop runs along the step, between the first and second rows behind the edge's own. A barrier for descending counts from the lowest site at the brink, or from the terrace's if the brink has none. An Ehrlich–Schwoebel barrier is the descent's saddle less that of the terrace's hop. In an exchange the adatom takes the place of an atom of the edge, and pushes it out to the step's foot. Exchange on the terrace and along the foot isn't covered, though on some (100) faces it is the terrace's easier move.", "doubts": ["Some of these results are doubtful; see the notes after them."], "energies_eV": {"barrier for hopping on the terrace": {"r²SCAN+rVV10": 0.259, "PBEsol": 0.24}, "barrier for hopping along the step's foot": {"r²SCAN+rVV10": 0.593, "PBEsol": 0.637, "RPBE": 0.542}, "barrier for descending by a hop": {"r²SCAN+rVV10": 0.485, "PBEsol": 0.434, "RPBE": 0.378}, "Ehrlich–Schwoebel barrier, by a hop": {"r²SCAN+rVV10": 0.234, "PBEsol": 0.172, "RPBE": 0.129}, "barrier for descending by exchange": {"r²SCAN+rVV10": 0.926, "PBEsol": 0.975, "RPBE": 0.967}, "Ehrlich–Schwoebel barrier, by exchange": {"r²SCAN+rVV10": 0.675, "PBEsol": 0.713, "RPBE": 0.718}, "energy at the step's foot, from the terrace": {"r²SCAN+rVV10": -0.73, "PBEsol": -0.78, "RPBE": -0.567}, "adsorption energy at the step's foot": {"r²SCAN+rVV10": -4.814, "PBEsol": -5.404, "RPBE": -4.102}}, "agreement_between_methods": ["The barrier for hopping along the step's foot spans 0.095 eV among these 3 methods, or 16% of their mean size.", "The adsorption energy at the step's foot spans 1.302 eV among these 3 methods, or 27% of their mean size.", "Of descent by a hop and descent by exchange, descent by a hop is lower in r²SCAN+rVV10, PBEsol and RPBE.", "They agree on the sign of each energy that more than one of them gives."], "rates_per_second": {"about": "At 25, 100, 250 and 400 °C, for crossing one copy of that saddle from the site that its barrier counts from, by transition-state theory with no tunnelling or recrossing. Every method takes r²SCAN+rVV10's prefactors, which treat the adatom alone, on a held slab, as a quantum harmonic oscillator. The prefactors haven't been checked against measurements, and an error of 0.1 eV in a barrier changes a rate 49-fold at 25 °C and 5.6-fold at 400 °C.", "hopping on the terrace": {"prefactor": "2.9e12, 2.9e12, 2.9e12, 2.9e12 (from vibrations of 3.5, 3.6 and 6.7 THz at the site, and 4.4 and 6.7 THz across the saddle)", "r²SCAN+rVV10": "1.2e8, 9.1e8, 9.1e9, 3.3e10", "PBEsol": "2.5e8, 1.6e9, 1.4e10, 4.6e10", "RPBE": "5.5e8, 3.1e9, 2.2e10, 6.4e10", "fastest_over_slowest": "4.6, 3.4, 2.4, 2"}, "hopping along the step's foot": {"prefactor": "1.5e12, 1.5e12, 1.5e12, 1.5e12 (from vibrations of 2.1, 4.1 and 6.8 THz at the site, and 5.5 and 6.8 THz across the saddle)", "r²SCAN+rVV10": "1.4e2, 1.5e4, 2.9e6, 5.5e7", "PBEsol": "2.6e1, 3.8e3, 1.1e6, 2.6e7", "RPBE": "1.0e3, 7.2e4, 9.1e6, 1.3e8", "fastest_over_slowest": "40, 19, 8.2, 5.1"}, "descending by a hop": {"prefactor": "3.0e12, 3.0e12, 3.0e12, 3.0e12 (from vibrations of 3.2, 3.7 and 6.9 THz at the site, and 4.3 and 6.4 THz across the saddle)", "r²SCAN+rVV10": "1.9e4, 8.4e5, 6.3e7, 6.9e8", "PBEsol": "1.4e5, 4.1e6, 1.9e8, 1.7e9", "RPBE": "1.2e6, 2.3e7, 6.7e8, 4.4e9", "fastest_over_slowest": "64, 28, 11, 6.3"}, "descending by exchange": {"prefactor": "2.9e12, 2.9e12, 2.9e12, 2.9e12 (assumed to be that for hopping on the terrace, so these rates may be tenfold off or more)", "r²SCAN+rVV10": "6.4e-4, 8.9e-1, 3.4e3, 3.3e5", "PBEsol": "9.5e-5, 1.9e-1, 1.2e3, 1.4e5", "RPBE": "1.3e-4, 2.5e-1, 1.4e3, 1.6e5", "fastest_over_slowest": "6.7, 4.6, 3, 2.3"}}, "sites_and_saddles_in_r²SCAN+rVV10": {"terrace site": {"nearest_neighbours_A": "2 Ir at 2.43, 1 Ir at 2.44", "distance_beyond_the_edge's_row_A": -3.81, "height_over_the_edge's_row_A": 1.91, "most_displaced_atom_of_the_slab": "Ir, by 0.06 Å", "adatom's_Bader_charge_e": 0.36, "adatom's_Hirshfeld_moment_muB": 1.05, "cell's_moment_muB": 1.04, "change_in_the_work_function_eV": -0.4, "atoms_around_the_adatom_A": "Ni 0.00 0.00 0.00; Ir -1.40 -0.45 -1.94; Ir 1.40 -0.45 -1.94; Ir 0.00 1.90 -1.53; Ir 0.00 -2.75 -2.36; Ir 2.72 1.86 -1.57; Ir -2.72 1.86 -1.57; Ir 0.00 0.71 -3.97"}, "saddle on the terrace": {"energy_over_the_terrace_site_eV": 0.259, "nearest_neighbours_A": "1 Ir at 2.36, 1 Ir at 2.37", "distance_beyond_the_edge's_row_A": -3.39, "height_over_the_edge's_row_A": 1.95, "most_displaced_atom_of_the_slab": "Ir, by 0.07 Å", "adatom's_Bader_charge_e": 0.36, "adatom's_Hirshfeld_moment_muB": 1.02, "cell's_moment_muB": 0.89, "change_in_the_work_function_eV": -0.42, "adatom's_rough_share_of_the_motion_along_the_path": 0.96, "atoms_around_the_adatom_A": "Ni 0.00 0.00 0.00; Ir 0.71 -0.86 -2.08; Ir -0.71 1.51 -1.67; Ir 2.02 1.45 -1.65; Ir -2.03 -0.82 -2.05; Ir 0.68 3.70 -1.33; Ir -0.69 -3.15 -2.49; Ir 3.40 -0.82 -2.08; Ir -3.41 1.46 -1.69; Ir -0.69 0.31 -4.09"}, "site at the brink": {"energy_over_the_terrace_site_eV": 0.007, "nearest_neighbours_A": "2 Ir at 2.43, 1 Ir at 2.45", "distance_beyond_the_edge's_row_A": -1.52, "height_over_the_edge's_row_A": 1.91, "most_displaced_atom_of_the_slab": "Ir, by 0.06 Å", "adatom's_Bader_charge_e": 0.34, "adatom's_Hirshfeld_moment_muB": 0.99, "cell's_moment_muB": 0.94, "change_in_the_work_function_eV": -0.43, "atoms_around_the_adatom_A": "Ni 0.00 0.00 0.00; Ir -1.40 -0.42 -1.95; Ir 1.40 -0.42 -1.95; Ir 0.00 1.85 -1.61; Ir 0.00 -2.68 -2.37; Ir -2.72 1.84 -1.61; Ir 2.72 1.84 -1.61; Ir 0.00 0.79 -3.98"}, "saddle of the descent by a hop": {"energy_over_the_terrace_site_eV": 0.492, "nearest_neighbours_A": "2 Ir at 2.31", "distance_beyond_the_edge's_row_A": 1.14, "height_over_the_edge's_row_A": 1.46, "most_displaced_atom_of_the_slab": "Ir, by 0.10 Å", "adatom's_Bader_charge_e": 0.24, "adatom's_Hirshfeld_moment_muB": 1.0, "cell's_moment_muB": 1.91, "change_in_the_work_function_eV": -0.31, "adatom's_rough_share_of_the_motion_along_the_path": 0.99, "atoms_around_the_adatom_A": "Ni 0.00 0.00 0.00; Ir -1.44 -0.85 -1.60; Ir 1.44 -0.85 -1.60; Ir 0.00 0.44 -3.47; Ir 0.00 -3.07 -1.98; Ir 1.35 2.75 -3.19; Ir -1.35 2.75 -3.19; Ir -2.71 0.46 -3.48; Ir 2.71 0.46 -3.48"}, "saddle of the descent by exchange": {"energy_over_the_terrace_site_eV": 0.933, "nearest_neighbours_A": "1 Ir at 2.33, 2 Ir at 2.41", "distance_beyond_the_edge's_row_A": -0.78, "height_over_the_edge's_row_A": 1.26, "most_displaced_atom_of_the_slab": "Ir, by 1.13 Å, with its neighbours 1 Ni at 2.33, 2 Ir at 2.51, 2 Ir at 2.77, 1 Ir at 2.95 Å", "adatom's_Bader_charge_e": 0.28, "adatom's_Hirshfeld_moment_muB": 0.87, "cell's_moment_muB": 1.76, "change_in_the_work_function_eV": -0.11, "adatom's_rough_share_of_the_motion_along_the_path": 0.37, "atoms_around_the_adatom_A": "Ni 0.00 0.00 0.00; Ir 0.00 2.11 -0.97; Ir 1.42 -1.28 -1.46; Ir -1.42 -1.28 -1.46; Ir 2.55 1.04 -1.07; Ir -2.55 1.04 -1.07; Ir 0.00 -0.05 -3.43; Ir 0.00 -3.50 -1.85; Ir 1.40 2.30 -3.05; Ir -1.40 2.30 -3.05"}, "site at the step's foot": {"energy_over_the_terrace_site_eV": -0.73, "nearest_neighbours_A": "1 Ir at 2.40, 2 Ir at 2.60, 2 Ir at 2.61", "distance_beyond_the_edge's_row_A": 2.28, "height_over_the_edge's_row_A": -0.14, "most_displaced_atom_of_the_slab": "Ir, by 0.10 Å", "adatom's_Bader_charge_e": 0.33, "adatom's_Hirshfeld_moment_muB": 0.83, "cell's_moment_muB": 1.56, "change_in_the_work_function_eV": -0.07, "atoms_around_the_adatom_A": "Ni 0.00 0.00 0.00; Ir 0.00 -0.98 -2.19; Ir 1.36 1.34 -1.77; Ir -1.36 1.34 -1.77; Ir 1.35 -2.22 -0.25; Ir -1.35 -2.22 -0.25; Ir 2.73 -0.95 -2.12; Ir -2.73 -0.95 -2.12; Ir 0.00 3.64 -1.40"}, "saddle along the step's foot": {"energy_over_the_terrace_site_eV": -0.137, "nearest_neighbours_A": "1 Ir at 2.37, 1 Ir at 2.38, 2 Ir at 2.65", "distance_beyond_the_edge's_row_A": 2.26, "height_over_the_edge's_row_A": -0.09, "most_displaced_atom_of_the_slab": "Ir, by 0.12 Å", "adatom's_Bader_charge_e": 0.4, "adatom's_Hirshfeld_moment_muB": 1.2, "cell's_moment_muB": 2.07, "change_in_the_work_function_eV": -0.14, "adatom's_rough_share_of_the_motion_along_the_path": 0.97, "atoms_around_the_adatom_A": "Ni 0.00 0.00 0.00; Ir 0.00 -2.35 -0.26; Ir 0.00 1.45 -1.88; Ir 1.35 -0.91 -2.09; Ir -1.35 -0.91 -2.09; Ir 2.72 -2.26 -0.28; Ir -2.72 -2.26 -0.28; Ir 2.72 1.39 -1.86; Ir -2.72 1.39 -1.86; Ir 1.36 3.67 -1.46; Ir -1.37 3.67 -1.46"}}, "clean_surface": {"work_function_eV": {"r²SCAN+rVV10": 5.41, "PBEsol": 5.41, "RPBE": 5.15}}, "free_atom": {"moment_muB": {"r²SCAN+rVV10": 2.0, "PBEsol": 2.0, "RPBE": 2.0}}, "notes_on_the_results": {"doubts": ["The search in r²SCAN+rVV10 ended with a site or path that DFT hadn't converged and that might change a barrier.", "The separate search in RPBE gave a lower barrier for descending by a hop. Its saddle isn't quite r²SCAN+rVV10's, so the difference may be a missed path's, and not the functional's.", "For the clean slab, the program warned in r²SCAN+rVV10 that it couldn't rule out a lower magnetic state."]}, "run_times": ["r²SCAN+rVV10 relaxation of a bulk metal in the DFT code (1 atoms): 12 s on 8 vCPUs (AMD EPYC).", "r²SCAN+rVV10 relaxation of a clean slab (96 atoms): 2,454 s on 16 vCPUs (AMD EPYC).", "search for sites and paths on the learned potential PET-OMat-S v1.0.0 (97 atoms): 136 s on 8 vCPUs (Intel Xeon).", "r²SCAN+rVV10 single points that steer the search in the DFT code, 9 runs (97 atoms): 732 to 2,150 s each on 16 vCPUs (AMD EPYC, AMD EPYC 9755, Intel Xeon).", "search for sites and paths on the learned potential PET-OMat-S v1.0.0, corrected to the DFT points so far, 11 runs (97 atoms): 113 to 579 s each on 8 vCPUs (AMD EPYC, Intel Xeon).", "r²SCAN+rVV10 points that settle a minimum, and its search for lower states, in the DFT code, 3 runs (97 atoms): 1,958 to 3,206 s each on 16 vCPUs (AMD EPYC, Intel Xeon).", "r²SCAN+rVV10 points that settle a saddle, and its search for lower states, in the DFT code, 5 runs (97 atoms): 117 to 531 s each on one H100.", "r²SCAN+rVV10 points that settle a minimum, and its search for lower states, in the DFT code, 2 runs (97 atoms): 73 to 112 s each on one H100.", "r²SCAN+rVV10 single point of a clean slab, with the search for lower states, in the DFT code (96 atoms): 2,422 s on 16 vCPUs (AMD EPYC).", "r²SCAN+rVV10 states of a free atom in the DFT code (1 atoms): 123 s on 8 vCPUs (AMD EPYC).", "r²SCAN+rVV10 single points for the adatom's vibrations in the DFT code, 4 runs (97 atoms): 2,799 to 3,511 s each on 16 vCPUs (AMD EPYC 9755).", "r²SCAN+rVV10 single points for the adatom's vibrations in the DFT code, 2 runs (97 atoms): 70 to 106 s each on one H100.", "PBEsol relaxation of a bulk metal in the DFT code (1 atoms): 8 s on 8 vCPUs (AMD EPYC).", "PBEsol relaxation of a clean slab, 2 runs (96 atoms): 67 to 348 s each on 16 vCPUs (AMD EPYC).", "PBEsol single point of a clean slab, with the search for lower states, in the DFT code (96 atoms): 370 s on 16 vCPUs (AMD EPYC).", "PBEsol states of a free atom in the DFT code (1 atoms): 58 s on 8 vCPUs (AMD EPYC).", "PBEsol points that settle a minimum, and its search for lower states, in the DFT code, 2 runs (97 atoms): 949 to 1,321 s each on 16 vCPUs (AMD EPYC 9755).", "PBEsol points that settle a saddle, and its search for lower states, in the DFT code, 3 runs (97 atoms): 1,452 to 3,717 s each on 16 vCPUs (AMD EPYC 9755, Intel Xeon 6975P-C).", "PBEsol points that settle a minimum, and its search for lower states, in the DFT code, 3 runs (97 atoms): 34 to 49 s each on one H100.", "PBEsol points that settle a saddle, and its search for lower states, in the DFT code, 3 runs (97 atoms): 62 to 189 s each on one H100.", "PBEsol single points that steer the search in the DFT code, 3 runs (97 atoms): 18 to 30 s each on one H100.", "PBEsol single points that steer the search in the DFT code (97 atoms): 476 s on 16 vCPUs (AMD EPYC 9755).", "RPBE relaxation of a bulk metal in the DFT code (1 atoms): 9 s on 8 vCPUs (AMD EPYC).", "RPBE relaxation of a clean slab, 2 runs (96 atoms): 52 to 372 s each on 16 vCPUs (AMD EPYC).", "RPBE single point of a clean slab, with the search for lower states, in the DFT code (96 atoms): 360 s on 16 vCPUs (AMD EPYC).", "RPBE states of a free atom in the DFT code (1 atoms): 18 s on 8 vCPUs (AMD EPYC).", "RPBE points that settle a minimum, and its search for lower states, in the DFT code, 2 runs (97 atoms): 845 to 1,489 s each on 16 vCPUs (AMD EPYC 9755).", "RPBE points that settle a saddle, and its search for lower states, in the DFT code, 3 runs (97 atoms): 1,025 to 2,182 s each on 16 vCPUs (AMD EPYC 9755).", "RPBE points that settle a minimum, and its search for lower states, in the DFT code, 3 runs (97 atoms): 36 to 57 s each on one H100.", "RPBE points that settle a saddle, and its search for lower states, in the DFT code, 3 runs (97 atoms): 46 to 131 s each on one H100.", "RPBE single points that steer the search in the DFT code, 4 runs (97 atoms): 16 to 27 s each on one H100."]}